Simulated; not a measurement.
{"material": "amorphous Si₇₁Al₂₉ oxide", "family": "silicate glasses and oxynitrides", "design": {"base": "Si", "second": "Al", "second_percent": 29, "third": null, "third_percent": 0, "fourth": null, "fourth_percent": 0, "nitrogen": 0}, "nominal_atomic_percent": {"Al": 10.16, "O": 64.97, "Si": 24.87}, "method": "One cell of this glass, which learned potentials quenched from the melt and DFT then relaxed. One cell's values scatter about the glass's. Springs kept the hot anions from pairing. So fast a quench leaves more disorder than a real glass has, and the composition may really crystallise or unmix. VASP then calculated the cells in r²SCAN+rVV10 at one k-point, without spin. A cell counts as relaxed if no force is over 0.15 eV/Å. A learned potential proposes how the ions follow a strain or a field, and directions in which it slides are pinned. That can leave one cell's modulus a fifth too high. The moduli are Voigt's averages, an upper bound. Neighbours are counted within 1.32 times the cation's usual distance to its three nearest anions, and their means are over the cations. The mean bond length averages each kind of bond's median. The formation energy is from the elements' crystals and molecules, whose runs had their own cutoff and k-meshes, with no correction. The electrons' responses are plain r²SCAN's. The spectrum is of independent electrons on a finer mesh, with the empty bands raised by HSE06's shift. Tauc's line is fitted where α is 30,000 to 200,000 per cm, and no gap is given where it ends well below the cells' lowest transitions. The index is at 633 nm, from ε∞ in a finite field, with that spectrum's dispersion.", "check_against_measurements": {"summary": "Against measurements on dense films and bulk glasses of oxides and oxynitrides, this method's mean error, and its root-mean-square error in a change, were: density 1% low and 5% (45 cases); Young's modulus 18% low and 21% (29 cases); index 1% high and 3% (34 cases); dielectric constant κ 3% low and 37% (76 cases); Tauc gap 13% low and 23% (31 cases, and 1 with no value). Over amorphous materials of all sorts, they were 1% high and 2% for 50 bond lengths, and 1% high and 13% for 53 coordination numbers. No formation energy or thermal conductivity was compared.", "properties": {"density": {"bar": "met", "least_change_taken_as_resolved": "12%"}, "Young's modulus": {"bar": "missed, with an error in a change of 21% (23% among films), against a bar of 11% and 64% for predicting no change", "least_change_taken_as_resolved": "26%"}, "refractive index": {"bar": "missed, with an error in a change of 4.1% among films, against a bar of 3.5% and 19% for predicting no change", "least_change_taken_as_resolved": "7%"}, "dielectric constant κ": {"bar": "missed, with an error in a change of 37% (45% among films), against a bar of 15% and 90% for predicting no change", "least_change_taken_as_resolved": "57%"}, "Tauc gap": {"bar": "missed, with an error in a change of 23%, against a bar of 9% and 39% for predicting no change", "least_change_taken_as_resolved": "26%"}, "mean bond length": {"bar": "missed, with an error in a change of 2.7% among films, against a bar of 2% and 22% for predicting no change", "least_change_taken_as_resolved": "4%"}, "mean coordination number": {"bar": "missed, with an error in a change of 13% (15% among films), against a bar of 10% and 69% for predicting no change", "least_change_taken_as_resolved": "17%"}}}, "atoms_in_the_cell": {"Al": 10, "O": 65, "Si": 25}, "density_g_per_cm3": 2.317, "youngs_modulus_gpa": 70.009, "mean_coordination": 4.0, "mean_bond_length_angstrom": 1.656, "formation_energy_ev_per_atom": -2.995, "static_dielectric_constant": 4.316, "refractive_index": 1.495, "tauc_gap_ev": 6.838, "bulk_modulus_gpa": 37.142, "shear_modulus_gpa": 29.518, "electronic_dielectric_constant": 2.209, "hse06_gap_between_levels_at_gamma_ev": 5.994, "failures": [], "structure_from_the_learned_potential": {"cubic_cell_side_angstrom": 11.355, "positions_angstrom": {"Al": [[3.27, 10.806, 9.892], [2.234, 5.928, 5.063], [6.828, 6.25, 8.111], [1.31, 8.717, 8.676], [6.094, 3.211, 4.397], [7.684, 7.638, 10.376], [1.029, 8.858, 5.6], [10.371, 10.011, 6.793], [8.37, 5.626, 5.248], [5.277, 6.547, 5.908]], "O": [[11.305, 9.3, 0.518], [6.832, 10.497, 8.878], [10.699, 2.924, 6.749], [6.699, 9.391, 6.47], [2.648, 7.775, 8.013], [0.909, 4.53, 5.326], [3.473, 8.562, 3.111], [4.292, 2.999, 7.657], [8.499, 2.768, 2.19], [9.03, 8.497, 10.856], [7.035, 6.026, 6.369], [4.491, 10.618, 11.055], [4.218, 7.106, 10.104], [1.48, 7.537, 1.759], [3.63, 3.096, 10.173], [9.098, 6.825, 4.269], [0.455, 5.172, 7.789], [7.895, 3.529, 11.05], [11.249, 8.115, 9.485], [2.872, 5.326, 8.809], [9.674, 5.219, 6.285], [11.099, 1.819, 9.972], [10.633, 3.8, 3.462], [6.393, 7.576, 0.144], [9.027, 9.524, 7.693], [1.234, 7.251, 5.148], [1.406, 10.04, 2.526], [3.737, 11.257, 3.212], [6.274, 3.417, 6.104], [10.441, 3.416, 0.564], [2.809, 5.849, 3.239], [9.181, 1.173, 0.238], [5.983, 0.04, 1.787], [0.8, 4.334, 10.241], [3.785, 5.746, 5.701], [5.077, 6.593, 7.771], [10.517, 8.493, 2.812], [0.628, 9.441, 7.222], [2.137, 3.427, 3.378], [0.509, 1.885, 4.736], [6.478, 4.172, 8.69], [8.644, 1.07, 9.133], [10.401, 0.32, 6.432], [5.684, 5.096, 11.131], [3.354, 0.815, 8.875], [3.446, 4.075, 1.284], [8.162, 9.172, 4.212], [7.89, 4.162, 4.2], [4.208, 1.612, 0.822], [1.835, 2.978, 8.292], [7.727, 5.904, 9.714], [10.342, 10.622, 9.961], [5.888, 10.327, 4.206], [4.121, 6.76, 1.296], [6.421, 1.597, 8.062], [4.834, 4.113, 3.58], [6.386, 1.027, 10.666], [2.006, 9.776, 9.805], [5.834, 7.717, 4.749], [1.634, 2.372, 0.394], [9.258, 1.97, 4.694], [2.205, 9.958, 4.987], [5.831, 1.588, 3.903], [7.2, 7.965, 8.646], [10.541, 9.06, 5.263]], "Si": [[9.569, 8.342, 4.118], [2.734, 10.006, 3.487], [5.098, 6.653, 0.022], [9.107, 3.177, 3.626], [7.072, 0.701, 9.225], [3.43, 4.313, 2.873], [9.867, 0.765, 10.153], [3.222, 2.782, 0.342], [7.47, 9.402, 7.866], [2.974, 7.27, 2.301], [5.293, 0.456, 0.396], [8.972, 2.72, 0.654], [5.362, 0.178, 3.299], [5.888, 3.023, 7.578], [10.486, 9.07, 10.51], [1.509, 4.491, 8.799], [6.94, 4.557, 10.268], [10.535, 1.684, 5.701], [3.654, 6.728, 8.637], [6.661, 9.099, 4.859], [11.029, 4.494, 6.571], [0.327, 2.968, 10.969], [0.477, 8.843, 1.929], [0.721, 3.354, 4.121], [3.278, 2.39, 8.739]]}}, "structure_relaxed_by_dft": {"cubic_cell_side_angstrom": 11.298, "positions_angstrom": {"Al": [[3.28, 10.745, 9.818], [2.2, 5.903, 5.041], [6.808, 6.172, 8.077], [1.326, 8.668, 8.623], [6.092, 3.223, 4.347], [7.659, 7.58, 10.348], [1.025, 8.843, 5.561], [10.301, 9.951, 6.771], [8.328, 5.615, 5.201], [5.244, 6.482, 5.874]], "O": [[11.261, 9.331, 0.479], [6.809, 10.428, 8.838], [10.627, 2.936, 6.773], [6.567, 9.294, 6.46], [2.675, 7.763, 7.947], [0.896, 4.518, 5.325], [3.44, 8.544, 3.081], [4.269, 3.013, 7.592], [8.461, 2.662, 2.2], [8.996, 8.474, 10.781], [7.003, 6.0, 6.326], [4.496, 10.547, 10.98], [4.231, 7.115, 10.057], [1.437, 7.525, 1.738], [3.62, 3.082, 10.114], [9.065, 6.81, 4.228], [0.444, 5.195, 7.783], [7.841, 3.462, 11.019], [11.227, 8.028, 9.439], [2.861, 5.326, 8.811], [9.616, 5.222, 6.258], [11.064, 1.81, 9.895], [10.596, 3.746, 3.449], [6.391, 7.517, 0.198], [8.945, 9.382, 7.593], [1.219, 7.242, 5.084], [1.361, 10.023, 2.541], [3.709, 11.234, 3.15], [6.277, 3.415, 6.054], [10.382, 3.355, 0.582], [2.76, 5.828, 3.223], [9.159, 1.099, 0.211], [5.992, 0.019, 1.776], [0.804, 4.317, 10.227], [3.744, 5.687, 5.68], [5.06, 6.515, 7.728], [10.398, 8.502, 2.739], [0.614, 9.381, 7.187], [2.16, 3.394, 3.413], [0.51, 1.86, 4.785], [6.462, 4.15, 8.639], [8.609, 1.087, 9.045], [10.318, 0.329, 6.493], [5.641, 5.058, 11.079], [3.351, 0.812, 8.813], [3.414, 4.059, 1.276], [8.088, 9.142, 4.23], [7.863, 4.155, 4.148], [4.224, 1.605, 0.822], [1.817, 2.989, 8.24], [7.715, 5.848, 9.699], [10.307, 10.55, 9.79], [5.806, 10.282, 4.208], [4.075, 6.716, 1.293], [6.369, 1.575, 7.997], [4.85, 4.149, 3.536], [6.378, 1.033, 10.602], [1.995, 9.739, 9.754], [5.77, 7.645, 4.691], [1.636, 2.324, 0.404], [9.197, 1.96, 4.723], [2.219, 9.941, 4.984], [5.803, 1.606, 3.86], [7.132, 7.887, 8.632], [10.496, 9.065, 5.201]], "Si": [[9.503, 8.338, 4.081], [2.714, 9.99, 3.469], [5.08, 6.622, 0.041], [9.069, 3.133, 3.616], [7.043, 0.695, 9.157], [3.422, 4.305, 2.863], [9.839, 0.748, 10.047], [3.219, 2.756, 0.34], [7.391, 9.305, 7.826], [2.93, 7.245, 2.288], [5.297, 0.442, 0.389], [8.924, 2.637, 0.66], [5.335, 0.191, 3.271], [5.863, 3.011, 7.517], [10.455, 9.027, 10.421], [1.5, 4.494, 8.781], [6.907, 4.507, 10.236], [10.466, 1.683, 5.743], [3.661, 6.709, 8.601], [6.573, 9.039, 4.839], [10.968, 4.502, 6.569], [0.334, 2.936, 10.929], [0.445, 8.841, 1.898], [0.735, 3.314, 4.138], [3.261, 2.389, 8.673]]}}, "run_times": ["melt and quench on the learned potential PET-MAD-S 1.6, 3 runs (100 atoms): 3,756 to 4,648 s each on 4 vCPUs (Intel Xeon).", "r²SCAN+rVV10 relaxation in VASP, 6 runs (97 to 100 atoms): 275 to 786 s each on 16 vCPUs (AMD EPYC, Intel Xeon).", "r²SCAN response to a field in VASP, 4 runs (97 to 100 atoms): 789 to 2,468 s each on 16 vCPUs (AMD EPYC, Intel Xeon).", "r²SCAN response to a field in VASP (again, by damped steps, as the Born charges had missed their sum rule) (100 atoms): 1,087 s on 16 vCPUs (Intel Xeon).", "r²SCAN+rVV10 force constants in VASP, 4 runs (97 to 100 atoms): 350 to 526 s each on 16 vCPUs (AMD EPYC, Intel Xeon).", "r²SCAN+rVV10 elastic constants in VASP, 6 runs (97 to 100 atoms): 582 to 709 s each on 16 vCPUs (AMD EPYC, Intel Xeon).", "HSE06 levels in VASP, 4 runs (97 to 100 atoms): 104 to 177 s each on 16 vCPUs (AMD EPYC, Intel Xeon).", "r²SCAN optical spectrum in VASP, 4 runs (97 to 100 atoms): 331 to 830 s each on 16 vCPUs (AMD EPYC, Intel Xeon).", "melt and quench on the learned potential PET-MAD-S 1.6 (with VASP's single points, to correct its pressure), 3 runs (97 to 100 atoms): 5,642 to 8,806 s each on 4 vCPUs (AMD EPYC)."]}